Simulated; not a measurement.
{"material": "amorphous Si₇₇Al₁₄Mg₉ oxide", "family": "silicate glasses and oxynitrides", "design": {"base": "Si", "second": "Al", "second_percent": 14, "third": "Mg", "third_percent": 9, "fourth": null, "fourth_percent": 0, "nitrogen": 0}, "nominal_atomic_percent": {"Al": 4.93, "Mg": 3.17, "O": 64.79, "Si": 27.11}, "method": "The learned potential PET-MAD-S 1.6 cooled 6 melts of about 100 atoms (starting temperature 3900 to 4100 K) at 85 to 90 K/ps, with its pressure corrected to DFT's, to 45% of their starting temperature, and then to 300 K in a few ps. r²SCAN+rVV10 then relaxed each glass's atoms and volume at 0 K. Springs kept the hot anions from pairing. So fast a quench leaves more disorder than a real glass has, and the composition may really crystallise or unmix. VASP then calculated the cells in r²SCAN+rVV10 at one k-point, without spin. A cell counts as relaxed if no force is over 0.15 eV/Å. A learned potential proposes how the ions follow a strain or a field, and directions in which it slides are pinned. That can leave one cell's modulus a fifth too high. The moduli are Voigt's averages, an upper bound. Neighbours are counted within 1.32 times the cation's usual distance to its three nearest anions, and their means are over the cations. The mean bond length averages each kind of bond's median. The formation energy is from the elements' crystals and molecules, whose runs had their own cutoff and k-meshes, with no correction. The electrons' responses are plain r²SCAN's. The spectrum is of independent electrons on a finer mesh, with the empty bands raised by HSE06's shift. Tauc's line is fitted where α is 30,000 to 200,000 per cm, and no gap is given where it ends well below the cells' lowest transitions. The index is at 633 nm, from ε∞ in a finite field, with that spectrum's dispersion.", "check_against_measurements": {"summary": "Against measurements on dense films and bulk glasses of oxides and oxynitrides, this method's mean error, and its root-mean-square error in a change, were: density 1% low and 5% (45 cases); Young's modulus 18% low and 21% (29 cases); index 1% high and 3% (34 cases); dielectric constant κ 3% low and 37% (76 cases); Tauc gap 13% low and 23% (31 cases, and 1 with no value). Over amorphous materials of all sorts, they were 1% high and 2% for 50 bond lengths, and 1% high and 13% for 53 coordination numbers. No formation energy or thermal conductivity was compared.", "properties": {"density": {"bar": "met", "least_change_taken_as_resolved": "12%"}, "Young's modulus": {"bar": "missed, with an error in a change of 21% (23% among films), against a bar of 11% and 64% for predicting no change", "least_change_taken_as_resolved": "26%"}, "refractive index": {"bar": "missed, with an error in a change of 4.1% among films, against a bar of 3.5% and 19% for predicting no change", "least_change_taken_as_resolved": "7%"}, "dielectric constant κ": {"bar": "missed, with an error in a change of 37% (45% among films), against a bar of 15% and 90% for predicting no change", "least_change_taken_as_resolved": "57%"}, "Tauc gap": {"bar": "missed, with an error in a change of 23%, against a bar of 9% and 39% for predicting no change", "least_change_taken_as_resolved": "26%"}, "mean bond length": {"bar": "missed, with an error in a change of 2.7% among films, against a bar of 2% and 22% for predicting no change", "least_change_taken_as_resolved": "4%"}, "mean coordination number": {"bar": "missed, with an error in a change of 13% (15% among films), against a bar of 10% and 69% for predicting no change", "least_change_taken_as_resolved": "17%"}}}, "density_g_per_cm3": {"mean": 2.348, "standard_error": 0.06, "cells": 6}, "youngs_modulus_gpa": {"mean": 71.931, "standard_error": 4.644, "cells": 6}, "refractive_index": {"mean": 1.498, "standard_error": 0.018, "cells": 4}, "static_dielectric_constant": {"mean": 4.647, "standard_error": 0.236, "cells": 4}, "tauc_gap_ev": {"mean": 6.747, "standard_error": 0.075, "cells": 4}, "mean_coordination": {"mean": 4.071, "standard_error": 0.015, "cells": 6}, "mean_bond_length_angstrom": {"mean": 1.682, "standard_error": 0.003, "cells": 6}, "formation_energy_ev_per_atom": {"mean": -2.972, "standard_error": 0.014, "cells": 6}, "reuss_lower_bound_on_youngs_modulus_gpa": 65.708, "neighbours": {"Al": {"O": {"number": 4.133, "median_distance_angstrom": 1.755}}, "Mg": {"O": {"number": 4.474, "median_distance_angstrom": 2.044}}, "O": {"Al": {"number": 0.32, "median_distance_angstrom": 1.755}, "Mg": {"number": 0.219, "median_distance_angstrom": 2.044}, "Si": {"number": 1.675, "median_distance_angstrom": 1.62}}, "Si": {"O": {"number": 4.012, "median_distance_angstrom": 1.62}}}, "spectrum": {"note": "Near and below the gap it includes the defect states that so fast a quench leaves.", "photon_energy_ev": [5.7, 6.2, 6.7, 7.2, 7.7, 8.2, 8.7, 9.2, 9.7], "epsilon_2": [0.001, 0.009, 0.028, 0.068, 0.133, 0.233, 0.411, 0.589, 0.791]}, "notes_on_the_results": {"remarks": ["HSE06's highest filled and lowest empty levels at Γ, which may be a defect's, lie 5.53, 5.79, 5.92, 6.17 eV apart in the cells. It puts the six levels on each side of the gap 1.13 eV further apart, on average, than r²SCAN does.", "Tauc's line is fitted to the cells' mean r²SCAN spectrum of independent electrons, raised by that much, where α is 30,000 to 200,000 cm⁻¹. α first reaches 10,000 cm⁻¹ at 7.05 eV and 100,000 cm⁻¹ at 8.65 eV.", "The cells' own indices are 1.460, 1.489, 1.496, 1.547, and those cells' mean density is 2.355 g/cm³."]}, "run_times": ["melt and quench on the learned potential PET-MAD-S 1.6 (with VASP's single points, to correct its pressure), 6 runs (97 to 102 atoms): 5,242 to 6,284 s each on 4 vCPUs (AMD EPYC).", "r²SCAN+rVV10 relaxation in VASP, 6 runs (97 to 102 atoms): 284 to 749 s each on 16 vCPUs (AMD EPYC).", "r²SCAN response to a field in VASP, 4 runs (97 to 102 atoms): 916 to 1,672 s each on 16 vCPUs (AMD EPYC).", "r²SCAN+rVV10 force constants in VASP, 4 runs (97 to 102 atoms): 480 to 883 s each on 16 vCPUs (AMD EPYC).", "r²SCAN+rVV10 elastic constants in VASP, 6 runs (97 to 102 atoms): 467 to 1,042 s each on 16 vCPUs (AMD EPYC, Intel Xeon).", "HSE06 levels in VASP, 4 runs (97 to 102 atoms): 107 to 181 s each on 16 vCPUs (AMD EPYC, Intel Xeon).", "r²SCAN optical spectrum in VASP, 4 runs (97 to 102 atoms): 346 to 721 s each on 16 vCPUs (AMD EPYC, Intel Xeon).", "r²SCAN response to a field in VASP (again, by damped steps, as the Born charges had missed their sum rule), 2 runs (99 to 102 atoms): 2,474 to 2,705 s each on 16 vCPUs (AMD EPYC)."]}